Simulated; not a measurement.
{"material": "amorphous SiO₂/largely crystalline HfO₂ with an oxide layer of 50% Ga and 50% Gd", "family": "dipole layers between amorphous silica and largely crystalline hafnia", "design": {"dopant": "Ga", "codopant": "Gd", "share": 50}, "added_cations_1e14_per_cm2": {"Ga": 3.63, "Gd": 3.63}, "method": "Learned potentials made this structure. NEP89 quenched the two films, and PET-MAD relaxed them, and then, with every mass set to 25 u, melted the middle of the stack at 5000 K, held it at 3200 K for 4.5 ps, cooled it to 1400 K in 9 ps and then to 100 K, and relaxed it. r²SCAN in VASP at 420 eV (PAW, Γ point, dipole correction) then relaxed it for up to 12 steps, towards 0.12 eV/Å. Atoms tagged 0 stayed where the potentials put them, and those tagged 2 moved as one body. A threshold shift is the vacuum step of a blank, which is the same stack with a layer of HfO₂, less this stack's. The learned potential is poor for open 4f shells, so it melted Y in place of Gd, and only the DFT relaxation tells the two apart. There Gd is trivalent, with its 4f electrons held in the core, so their levels are left out of the gap. Our DFT code has no PAW file of Eu, Gd or Yb with 4f in the core, so VASP calculated these cells. The undoped ones are our DFT code's.", "check_against_measurements": "This method missed its check: for six elements, differences between mean shifts were 0.32 V off, where 0.25 was allowed and predicting no change gives 0.44. That supports a large change's direction, and not its size. The other quantities are unchecked. No measured shift was compared for Ga. Measured with Gd alone, in other stacks: about −0.35 V from a cap of unknown dose, though +0.11 V without the gate's silicon overlayer (Caraveo-Frescas et al., Applied Physics Letters, 2012).", "limits": "There is no silicon channel, gate metal or fixed charge, and the layer was put at the interface by hand. The potentials have no explicit long-range electrostatics. PET-MAD's energies favour large dipoles more than r²SCAN's do, so it probably exaggerates differences between layers. The slab's free faces can set its gap. The melt's height is fixed by an assumed volume for each oxide, which the added thickness mostly repeats.", "note": "This is one small glass. Its step scatters from glass to glass by 0.6 to 1.2 V, depending on the layer, so only the mean of many is a prediction. A state's shares are of its weight inside VASP's PAW spheres, and another division would give other shares.", "zero_of_the_shifts": "The blank only adds HfO₂ to HfO₂, which should shift nothing, yet its vacuum step lies 0.26 ± 0.05 V from that of the stack with no layer, for an unknown cause. So the zero of these shifts is unsure by about that much, and those from the blank were mostly more negative than the measured ones. This layer's mean shift is negative from the blank and positive from the stack with no layer, so the calculation doesn't show which way it moves a threshold.", "threshold_shift_of_all_cells_V": {"mean": -0.247, "standard_error": 0.072, "cells": 127, "mean_from_the_stack_with_no_layer": 0.017}, "r2SCAN": {"vacuum_step_hafnia_less_silica_eV": -0.499, "slab_gap_eV": 3.879, "highest_filled_state_shares": {"O": 0.98, "Si": 0.01, "Hf": 0.0, "Ga": 0.0, "Gd": 0.01}, "lowest_empty_state_shares": {"O": 0.46, "Si": 0.28, "Hf": 0.12, "Ga": 0.07, "Gd": 0.06}, "threshold_shift_V": -0.89, "largest_force_left_eV_per_angstrom": 0.063, "dopants": {"Ga": {"effective_coordination_number": 4.08, "oxygen_bond_angstrom": 1.888, "share_of_its_oxygens_on_Si": 0.53, "share_of_its_oxygens_on_Hf": 0.65}, "Gd": {"effective_coordination_number": 4.43, "oxygen_bond_angstrom": 2.237, "share_of_its_oxygens_on_Si": 0.58, "share_of_its_oxygens_on_Hf": 0.53}}, "Si_O_Si_bridges": 39, "oxygens_on_one_Si": 18, "O_O_bonds": 0}, "structure_from_the_learned_potentials": {"cell_angstrom": [10.5, 10.5, 29.0], "elements": "O O O Si O O Si Si O O O O O O Si O O Si Si O O O Si O O Si Si Si Si O O O Si Si O O O O O O O O O Si O Si O O O O O O Si Si Si O Si O Si O Si O O Si O Si Si O O O O O O O Hf O O O Hf O O O Hf O O O O Hf Hf Hf O Hf Hf Hf O Hf Hf O Hf O Hf Hf O O O Hf Hf O O O O O Hf O O O Hf O O O Hf Hf O Hf O Hf Hf O O O O O O O O O Hf O O O O O O O O Ga O O O Ga O O O Ga O Gd Gd O Ga Gd Gd O O O", "tags": "00101011101100111000011000001111010101111000110011001100011111110000110021212221121112122211212111211121221221111212221222212111111222112222121211111111111111111111", "positions_angstrom": [[1.993, 1.491, 8.879], [4.124, 2.274, 7.482], [0.166, 1.439, 16.038], [9.264, 4.665, 5.958], [6.472, 10.423, 12.493], [5.684, 2.677, 5.451], [4.724, 9.996, 9.548], [4.661, 4.928, 15.126], [9.517, 2.507, 12.676], [8.797, 4.752, 7.513], [10.205, 10.145, 13.458], [0.7, 5.835, 9.902], [2.145, 7.383, 7.942], [10.11, 0.345, 8.635], [6.669, 4.704, 11.051], [1.962, 9.446, 12.318], [3.417, 3.3, 9.896], [0.971, 0.713, 7.872], [4.201, 2.12, 5.876], [4.209, 0.537, 5.514], [8.827, 8.846, 5.968], [4.253, 1.978, 12.291], [8.562, 0.768, 8.941], [0.707, 1.694, 6.589], [6.186, 9.282, 5.947], [2.077, 8.446, 6.71], [9.853, 7.606, 6.278], [4.667, 9.713, 6.335], [4.507, 2.409, 10.787], [8.297, 8.713, 11.487], [7.901, 4.384, 12.032], [7.18, 4.872, 9.485], [0.854, 7.152, 8.907], [8.388, 3.447, 13.304], [7.365, 2.613, 7.582], [5.749, 5.483, 14.097], [4.688, 10.034, 7.924], [4.776, 1.08, 9.913], [3.461, 9.197, 10.143], [0.971, 8.384, 9.991], [2.453, 6.979, 11.484], [10.065, 7.369, 7.904], [2.804, 2.816, 5.304], [7.881, 3.848, 8.499], [7.935, 0.571, 10.383], [1.378, 2.021, 15.108], [1.689, 9.894, 7.314], [1.978, 3.761, 7.58], [7.202, 2.494, 13.951], [4.856, 7.941, 13.211], [3.549, 8.567, 6.034], [7.71, 10.076, 7.971], [7.209, 9.795, 11.154], [1.112, 6.046, 11.54], [2.926, 2.761, 8.449], [8.186, 3.61, 5.285], [1.425, 3.113, 6.195], [6.042, 9.283, 10.134], [0.968, 0.218, 12.678], [1.643, 1.321, 13.693], [5.9, 6.733, 13.068], [0.792, 0.966, 11.265], [5.815, 3.354, 10.878], [2.263, 8.56, 11.02], [9.304, 6.249, 5.541], [7.235, 2.443, 5.959], [7.643, 9.903, 6.36], [7.726, 0.898, 5.669], [8.873, 2.614, 9.268], [1.186, 4.52, 12.166], [0.268, 4.088, 5.624], [0.856, 7.983, 5.726], [8.255, 4.784, 23.663], [8.948, 8.223, 19.928], [1.711, 3.032, 23.287], [5.452, 8.467, 16.126], [8.253, 1.285, 23.658], [0.239, 10.033, 21.901], [9.626, 8.282, 22.188], [3.867, 4.82, 19.716], [3.968, 10.091, 17.932], [0.237, 3.034, 21.899], [6.016, 9.175, 14.394], [9.352, 4.759, 20.094], [6.792, 4.326, 19.26], [2.962, 10.039, 21.703], [4.154, 1.197, 20.128], [1.712, 10.032, 23.289], [1.712, 6.531, 23.282], [6.962, 6.532, 23.29], [7.207, 7.485, 13.671], [2.879, 2.858, 19.496], [4.378, 8.284, 22.185], [2.58, 9.962, 19.639], [3.006, 8.284, 23.655], [8.319, 10.098, 19.534], [8.18, 6.359, 19.407], [6.515, 9.626, 18.773], [6.958, 3.032, 23.287], [0.534, 6.152, 15.356], [8.248, 3.076, 19.581], [2.572, 6.758, 19.538], [0.563, 1.283, 23.715], [3.628, 7.005, 17.805], [3.006, 4.782, 23.653], [9.625, 1.282, 22.187], [0.227, 1.42, 18.271], [5.814, 8.286, 23.715], [5.488, 3.031, 21.897], [5.18, 0.637, 14.732], [9.076, 0.129, 17.79], [4.21, 2.48, 18.017], [5.553, 0.961, 18.661], [2.964, 6.534, 21.699], [4.081, 8.321, 19.994], [5.49, 6.534, 21.9], [4.373, 1.282, 22.187], [0.565, 4.785, 23.713], [8.927, 6.054, 17.72], [8.213, 10.033, 21.704], [6.961, 10.033, 23.287], [9.624, 4.783, 22.188], [8.256, 8.282, 23.661], [2.16, 6.904, 16.24], [0.565, 8.28, 23.714], [5.188, 8.273, 18.018], [4.694, 2.195, 16.016], [2.733, 1.462, 15.981], [4.346, 3.433, 14.58], [3.378, 5.862, 15.166], [6.42, 1.559, 16.926], [8.212, 6.533, 21.705], [0.24, 6.532, 21.893], [5.813, 4.782, 23.712], [9.551, 1.29, 20.046], [1.372, 6.08, 18.033], [4.377, 4.782, 22.183], [5.812, 1.282, 23.714], [2.959, 3.028, 21.7], [3.004, 1.284, 23.663], [1.364, 3.197, 18.243], [8.21, 3.036, 21.703], [1.646, 1.28, 19.871], [5.492, 10.034, 21.894], [5.194, 4.526, 16.651], [5.329, 5.05, 18.436], [1.488, 8.333, 19.87], [2.314, 8.739, 15.638], [9.199, 2.878, 17.833], [0.364, 4.937, 13.943], [6.238, 6.706, 18.708], [9.116, 4.389, 14.41], [0.026, 6.614, 12.608], [5.768, 1.518, 13.19], [1.365, 10.25, 17.943], [9.208, 8.293, 13.361], [10.402, 4.682, 17.066], [5.957, 6.045, 11.566], [2.563, 10.196, 16.573], [0.105, 2.841, 10.964], [8.428, 0.971, 15.832], [7.052, 1.404, 19.81], [7.879, 9.683, 14.922], [1.228, 3.624, 15.084]]}, "structure_after_r2SCAN": {"cell_angstrom": [10.5, 10.5, 29.0], "elements": "O O O Si O O Si Si O O O O O O Si O O Si Si O O O Si O O Si Si Si Si O O O Si Si O O O O O O O O O Si O Si O O O O O O Si Si Si O Si O Si O Si O O Si O Si Si O O O O O O O Hf O O O Hf O O O Hf O O O O Hf Hf Hf O Hf Hf Hf O Hf Hf O Hf O Hf Hf O O O Hf Hf O O O O O Hf O O O Hf O O O Hf Hf O Hf O Hf Hf O O O O O O O O O Hf O O O O O O O O Ga O O O Ga O O O Ga O Gd Gd O Ga Gd Gd O O O", "tags": "00101011101100111000011000001111010101111000110011001100011111110000110021212221121112122211212111211121221221111212221222212111111222112222121211111111111111111111", "positions_angstrom": [[1.993, 1.491, 8.879], [4.124, 2.274, 7.482], [0.126, 1.344, 15.98], [9.264, 4.665, 5.958], [6.41, 10.376, 12.469], [5.684, 2.677, 5.451], [4.725, 9.959, 9.548], [4.558, 4.762, 15.012], [9.457, 2.453, 12.606], [8.797, 4.752, 7.513], [10.143, 10.044, 13.507], [0.704, 5.806, 9.85], [2.145, 7.383, 7.942], [10.11, 0.345, 8.635], [6.622, 4.654, 11.05], [1.927, 9.342, 12.352], [3.424, 3.288, 9.89], [0.971, 0.713, 7.872], [4.201, 2.12, 5.876], [4.209, 0.537, 5.514], [8.827, 8.846, 5.968], [4.141, 1.885, 12.242], [8.555, 0.746, 8.949], [0.707, 1.694, 6.589], [6.186, 9.282, 5.947], [2.077, 8.446, 6.71], [9.853, 7.606, 6.278], [4.667, 9.713, 6.335], [4.485, 2.358, 10.772], [8.286, 8.673, 11.52], [7.835, 4.375, 12.063], [7.148, 4.832, 9.493], [0.854, 7.152, 8.907], [8.329, 3.368, 13.275], [7.365, 2.613, 7.582], [5.624, 5.401, 14.019], [4.688, 10.034, 7.924], [4.776, 1.047, 9.885], [3.46, 9.166, 10.165], [0.974, 8.366, 9.999], [2.441, 6.904, 11.454], [10.065, 7.369, 7.904], [2.804, 2.816, 5.304], [7.881, 3.848, 8.499], [7.936, 0.528, 10.391], [1.339, 1.919, 15.054], [1.689, 9.894, 7.314], [1.978, 3.761, 7.58], [7.138, 2.411, 13.901], [4.732, 7.881, 13.147], [3.549, 8.567, 6.034], [7.71, 10.076, 7.971], [7.203, 9.755, 11.162], [1.108, 5.954, 11.487], [2.926, 2.761, 8.449], [8.186, 3.61, 5.285], [1.425, 3.113, 6.195], [6.05, 9.245, 10.114], [0.891, 0.088, 12.678], [1.576, 1.235, 13.628], [5.767, 6.665, 13.004], [0.687, 0.774, 11.239], [5.808, 3.274, 10.91], [2.266, 8.498, 11.035], [9.304, 6.249, 5.541], [7.235, 2.443, 5.959], [7.643, 9.903, 6.36], [7.726, 0.898, 5.669], [8.858, 2.593, 9.266], [1.207, 4.422, 12.096], [0.268, 4.088, 5.624], [0.856, 7.983, 5.726], [8.126, 4.568, 23.536], [8.838, 8.02, 19.829], [1.582, 2.815, 23.16], [5.394, 8.312, 16.043], [8.124, 1.068, 23.531], [0.11, 9.816, 21.774], [9.497, 8.065, 22.061], [3.754, 4.617, 19.633], [3.89, 9.894, 17.829], [0.108, 2.817, 21.772], [5.922, 9.086, 14.331], [9.233, 4.549, 19.967], [6.685, 4.123, 19.139], [2.833, 9.823, 21.576], [4.039, 0.97, 20.014], [1.583, 9.816, 23.162], [1.583, 6.314, 23.155], [6.833, 6.315, 23.163], [7.082, 7.401, 13.596], [2.77, 2.645, 19.408], [4.249, 8.068, 22.058], [2.486, 9.763, 19.521], [2.877, 8.068, 23.528], [8.219, 9.891, 19.415], [8.071, 6.16, 19.301], [6.415, 9.42, 18.686], [6.829, 2.815, 23.16], [0.438, 6.066, 15.277], [8.128, 2.866, 19.473], [2.488, 6.562, 19.427], [0.434, 1.067, 23.588], [3.565, 6.781, 17.697], [2.877, 4.565, 23.526], [9.496, 1.066, 22.06], [0.136, 1.231, 18.194], [5.686, 8.069, 23.588], [5.359, 2.815, 21.77], [5.094, 0.52, 14.701], [9.017, -0.089, 17.693], [4.137, 2.311, 17.962], [5.458, 0.747, 18.573], [2.835, 6.317, 21.572], [3.978, 8.12, 19.873], [5.361, 6.317, 21.773], [4.244, 1.065, 22.06], [0.436, 4.568, 23.586], [8.793, 5.919, 17.602], [8.084, 9.816, 21.577], [6.832, 9.816, 23.16], [9.495, 4.566, 22.061], [8.127, 8.066, 23.534], [2.08, 6.739, 16.166], [0.436, 8.063, 23.586], [5.101, 8.08, 17.919], [4.637, 2.091, 15.985], [2.69, 1.34, 15.908], [4.334, 3.252, 14.458], [3.244, 5.649, 15.08], [6.329, 1.39, 16.872], [8.083, 6.316, 21.578], [0.111, 6.315, 21.766], [5.684, 4.566, 23.585], [9.44, 1.088, 19.939], [1.289, 5.903, 17.929], [4.248, 4.566, 22.056], [5.683, 1.065, 23.586], [2.83, 2.811, 21.573], [2.875, 1.067, 23.536], [1.258, 3.007, 18.184], [8.081, 2.819, 21.576], [1.542, 1.067, 19.771], [5.363, 9.817, 21.767], [5.077, 4.329, 16.543], [5.206, 4.866, 18.342], [1.408, 8.136, 19.72], [2.247, 8.565, 15.552], [9.074, 2.651, 17.731], [0.334, 4.836, 13.87], [6.139, 6.514, 18.614], [9.088, 4.255, 14.409], [-0.009, 6.481, 12.54], [5.653, 1.462, 13.179], [1.293, 10.092, 17.821], [9.152, 8.14, 13.426], [10.273, 4.51, 16.961], [5.846, 5.98, 11.505], [2.503, 10.048, 16.455], [0.133, 2.711, 10.911], [8.374, 0.862, 15.747], [6.954, 1.192, 19.702], [7.777, 9.543, 14.874], [1.195, 3.52, 15.01]]}, "run_times": ["melt and quench of 2 cells with the learned potential PET-MAD, 64 runs (164 atoms): 2,057 to 6,006 s each on 4 vCPUs (AMD EPYC, Intel Xeon).", "r²SCAN relaxation in VASP, 128 runs (164 atoms): 803 to 10,857 s each on 16 vCPUs (AMD EPYC, Intel Xeon).", "HSE06 single point in VASP, 4 runs (164 atoms): 1,574 to 2,315 s each on 16 vCPUs (AMD EPYC, Intel Xeon)."]}